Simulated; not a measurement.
{"formula": "Mg2TaMoO6", "space_group": "P2_1/m", "property": "relaxed structure and formation energy", "method": {"name": "r²SCAN+U (U = 2.7 eV on Mo)", "program": "our DFT code", "known_error": "On oxides and halides with a U in our tests, it missed measured formation enthalpies by 0.03 eV per atom and volumes by 1% on average. Its competing phases and elements may have used any of our builds. Put on one zero, their energies agreed within 0.13 meV per atom in nine of ten, but about one magnetic run in fifty ended in another state."}, "notes": ["The values with spin–orbit coupling rest on a further run, with no atom moved and the spins started along c. All the others leave it out.", "The hull is built from a list of measured and predicted phases of these elements, in the same method. Most of those were relaxed by a learned potential and then loosely by DFT, which in a few left the potential's cell as it was.", "The energies of the metals with a U, and of O₂, F₂ and Cl₂, each have a shift that is fitted to measured formation enthalpies.", "A label such as Mg1 counts that element's sites, in the structure's order.", "The formation energy is relative to hcp Mg, bcc Ta, Mo's fitted energy and O₂'s fitted energy.", "Our list of phases has no other structure of this formula, so none was compared.", "In r²SCAN+U, our DFT code puts Mo₂O₃, of which our lists have no measured sample, 0.2 eV per Mo below a mixture of Mo and MoO₂, with the metal at its fitted energy. VASP, whose U acts on other orbitals, puts it 0.1 eV above. So the energy of a reaction in which trivalent Mo changes its valence is unsure by a few tenths of an eV per Mo, which can bear on the energy above the hull. The U also works against Mo–Mo bonds, and removes the pairs of MoO₂'s measured structure.", "Its gap is called direct or indirect in the zone of the magnetic cell, which is twice as large as the crystal's primitive cell and folds its bands.", "The gap in r²SCAN+U may be too narrow, but a U on Mo or W can also open a gap in a crystal that is really a metal.", "r²SCAN+U can choose the wrong magnetic order, or give one to a crystal that really has none."], "values": {"formation_energy_eV_per_atom": -2.785, "energy_above_hull_meV_per_atom": 86, "band_gap_eV": 2.43, "gap_is_direct": false, "least_direct_gap_eV": 2.47, "density_g_per_cm3": 6.42, "volume_Å3_per_atom": 10.91, "magnetic_order": "antiferromagnetic", "kind_of_order_is_decided_in_this_method": true, "net_moment_μB_per_formula_unit": 0.0, "formation_energy_with_spin_orbit_eV_per_atom": -2.784, "band_gap_with_spin_orbit_eV": 2.39, "dimensions_of_bonding": 3, "is_polar": false, "nearest_neighbours_Å": {"Ta–O": 1.95, "Mg–O": 1.99, "Mo–O": 2.1}, "neighbours": {"Mg1 and Mg2": "8 O (4 at 1.99 to 2.21 and 4 at 2.68 to 2.74 Å)", "Ta": "6 O (2 at 1.95, 2 at 1.97 and 2 at 2.06 Å) [TaO₆ octahedron, angles 87 to 93°]", "Mo": "6 O (2 at 2.10, 2 at 2.12 and 2 at 2.14 Å) [MoO₆ octahedron, angles 81 to 99°]", "O1": "2 Ta at 2.06 Å and 2 Mg at 2.07 and 2.21 Å", "O2": "2 Mg at 1.99 and 2.04 Å and 2 Mo at 2.10 Å", "O3 and O4": "1 Ta at 1.95 to 1.97 Å, 3 Mg (1 at 2.03 to 2.05 and 2 at 2.68 to 2.74 Å) and 1 Mo at 2.12 to 2.14 Å"}, "shortest_distances_of_other_pairs_Å": {"Mg–Mo": 3.1, "Mg–Ta": 3.16, "Mg–Mg": 3.64, "Ta–Mo": 3.74, "Ta–Ta": 3.82, "Mo–Mo": 3.82}, "lowest_mixture_of_other_formulas": [{"formula": "Mg4Ta2O9", "space_group": "P-3c1", "share_of_atoms": 0.75, "formation_energy_eV_per_atom": -3.187, "structure_is_from": "the Materials Project"}, {"formula": "Mo2O3", "space_group": "R-3c", "share_of_atoms": 0.25, "formation_energy_eV_per_atom": -1.926, "structure_is_by_analogy": true}], "energy_above_that_mixture_meV_per_atom": 86}, "structure": {"cell": {"a": 5.289, "b": 7.646, "c": 5.395, "beta": 91.21}, "sites": [["Mg", "2e", 0.0102, 0.25, 0.4658], ["Mg", "2e", 0.497, 0.25, 0.9533], ["Ta", "2a", 0, 0, 0], ["Mo", "2d", 0.5, 0, 0.5], ["O", "2e", 0.1278, 0.25, 0.0746], ["O", "2e", 0.3666, 0.25, 0.5942], ["O", "4f", 0.1559, 0.5681, 0.3162], ["O", "4f", 0.3143, 0.5671, 0.8354]], "relaxed_in": "r²SCAN+U (U = 2.7 eV on Mo)", "before_relaxation": {"source": "a calculated one from the Alexandria database", "space_group": "P2_1/m", "cell": {"a": 5.361, "b": 7.749, "c": 5.453, "beta": 91.35}, "sites": [["Mg", "2e", 0.0118, 0.25, 0.4677], ["Mg", "2e", 0.4953, 0.25, 0.9556], ["Ta", "2a", 0, 0, 0], ["Mo", "2d", 0.5, 0, 0.5], ["O", "2e", 0.1266, 0.25, 0.0747], ["O", "2e", 0.3663, 0.25, 0.5964], ["O", "4f", 0.1541, 0.5678, 0.3163], ["O", "4f", 0.3137, 0.5673, 0.8374]]}}, "notes_on_the_results": {"notes": ["DFT reaches this structure both by itself and after a learned potential has taken the relaxation's first steps. No distortion of lower symmetry was looked for, except any that an order of spins or orbitals brings, so the crystal may be unstable against one.", "Through its 8 O, Mg1 shares faces with 2 Ta, edges with 4 Mg and 4 Mo, and corners with 6 Mg and 2 Ta. Through its 8 O, Mg2 shares faces with 2 Mo, edges with 4 Mg and 4 Ta, and corners with 6 Mg and 2 Mo. Through its 6 O, Ta shares faces with 2 Mg, edges with 4 Mg, and corners with 2 Mg, 2 Ta (Ta–O–Ta 136°) and 4 Mo. Through its 6 O, Mo shares faces with 2 Mg, edges with 4 Mg, and corners with 2 Mg, 4 Ta and 2 Mo (Mo–O–Mo 131°).", "Occupations of the d shells' natural orbitals, out of 1 for each spin, with U = 2.7 eV on Mo: Mo, majority 0.98 × 3, 0.30, 0.28 and minority 0.27, 0.24, 0.12, 0.10, 0.09."]}, "run_times": {"relaxation_and_ground_state": ["The learned potential PET-MAD, first guess at the structure, which DFT may not use (20 atoms): 9 s on 4 vCPUs (Intel Xeon).", "Our DFT code, r²SCAN+U single point, 8 runs (20 atoms): from 11 s (36 k-points, light settings) to 65 s (54 k-points, spin-polarised, light settings) on 4 vCPUs, summing to 3.2 min.", "Our DFT code, r²SCAN+U single point, 14 runs (spin-polarised): from 9 s (20 atoms, 36 k-points, light settings) to 52 s (40 atoms, 96 k-points) on 16 vCPUs (AMD EPYC), summing to 4.2 min.", "Our DFT code, r²SCAN+U relaxation, 3 runs (spin-polarised): from 12 s (20 atoms, 36 k-points, 5 steps) to 30 s (40 atoms, 24 k-points, 4 steps) on 16 vCPUs (AMD EPYC), summing to 67 s.", "Our DFT code, r²SCAN+U single point with band energies, 3 runs (40 atoms, spin-polarised): from 19 s (18 k-points, bands at 13 k-points) to 84 s (96 k-points, bands at 73 k-points) on 16 vCPUs (AMD EPYC), summing to 2.5 min.", "Our DFT code, r²SCAN+U+SOC single point with band energies (40 atoms, 18 k-points, bands at 13 k-points): 54 s on 16 vCPUs (AMD EPYC).", "Together these used 2.6 vCPU-hours."]}}